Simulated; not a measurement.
{"formula": "Ba2ZnO3", "space_group": "C2/c", "property": "point defect", "of": {"defect": "Zn on Ba's site", "site": ["Ba", "8f", 0.2336, 0.2051, 0.3474]}, "method": {"name": "r²SCAN supercell at one k-point, searched from several starting structures in PBEsol, corrected for its size, and set against HSE06's band edges", "program": "VASP 6.6.1, with our DFT code for the band edges and the permittivity, and pydefect 0.10.1 for the correction", "known_error": "This sort of defect wasn't checked systematically, but donors' levels deeper than 0.1 eV were 0.4 eV from measured ones on average, and anion vacancies' 0.6 eV; formation energies were 0.5 eV off for Schottky and Frenkel pairs, nearly all in halides, and a like calculation of neutral oxygen vacancies was 0.8 eV off."}, "notes": ["An electron that might trap itself beside it wasn't sought. Places off the site weren't searched at a charge of 0, and so small an ion may lie lower at one. Only the nearest neighbours are listed, so longer bonds may be left out.", "The remaining notes are on the crystal's structure and ground state.", "The gap in r²SCAN is typically 20 to 30% too narrow, by our tests."], "caution": "Some of these results are doubtful; see the notes after them.", "values": {"stable_charges": null, "transition_levels": null, "formation_energy_with_fermi_level_at_valence_band_top_eV": null, "formation_energy_with_fermi_level_in_mid_gap_eV": null}, "structure": {"cell": {"a": 5.849, "b": 11.374, "c": 12.585, "beta": 93.29}, "sites": [["Ba", "8f", 0.2336, 0.2051, 0.3474], ["Ba", "8f", 0.2409, 0.1037, 0.925], ["Zn", "8f", 0.2294, 0.4983, 0.8362], ["O", "4e", 0, 0.003, 0.25], ["O", "4e", 0, 0.4063, 0.25], ["O", "8f", 0.1818, 0.3297, 0.8669], ["O", "8f", 0.2271, 0.0985, 0.5352]], "relaxed_in": "r²SCAN", "starting_structure": "a measured one from the Crystallography Open Database"}, "ground_state": {"method": "r²SCAN", "program": "our DFT code", "energy_above_hull_meV_per_atom": 0, "magnetic_order": "none"}, "notes_on_the_results": {"notes": ["Charges from +2 to −2 were calculated, in a supercell of 72 atoms whose images lie 10.5 Å apart. There, at one mean-value k-point, away from Γ, VASP relaxed 18 defect structures with PBEsol, and then, with r²SCAN, the best at each charge that the defect held. A relaxation stops, often at its first step in the second functional, once it is predicted to gain under 4 meV more in the first or 8 meV in the second, and that gain is counted. One that runs out of steps may have up to 50 meV left. The size correction (after Kumagai and Oba) uses a static permittivity of 17 to 22 by axis. Of two sites it is on the one that is lowest at a charge of 0, by 0.33 eV in PBEsol. Its other charges were started only there, and on another site its levels may differ.", "The band edges are HSE06's, by our DFT code, 4.4 eV apart. Aligned by the mean electrostatic potential, HSE06's valence-band top lies 0.81 eV below r²SCAN's, and its conduction-band bottom 0.21 eV above r²SCAN's, whose gap is 3.39 eV with the supercell's settings. Unless it is said below, a deep level stays put while those edges move, so its depth changes by that edge's shift.", "The defect's levels aren't settled, since the search for a trapped hole found only one that has at most a quarter of its orbital on any one atom, and whose depth this method can't give. Such a carrier can still be a small polaron that one atom shares with its neighbours. By r²SCAN or r²SCAN+rVV10, with the self-interaction taken out, most that we examined had over two thirds of their orbital on seven atoms.", "What follows is what came out all the same, and none of it is settled. As the Fermi level rises through the gap, the defect's charge goes from 0 to −2. (0/−2) lies 3.39 eV above the valence-band top and 1.02 eV below the conduction-band bottom. It takes more than one electron at once, but there the charge −1 lies 0.06 eV higher, so near that a negative U isn't shown.", "At a charge of 0, it has 3 O at 1.93 Å, where Ba had 6 O at 2.65 to 2.91 Å (of which 3 O are now 3.72 to 3.97 Å away), and lies 1.1 Å off the site. At a charge of −2, it has 2 O at 2.36 to 2.66 Å, where Ba had 6 O at 2.65 to 2.91 Å (of which 4 O are now 3.05 to 3.48 Å away), and lies 0.4 Å off the site.", "Formation energy, not settled: 1.07 eV with the Fermi level in mid-gap (1.07 eV at the valence-band top and −0.97 eV at the conduction-band bottom), under the conditions of growth that favour the defect most, with chemical potentials, counted from the elements at 0 K, of −0.05 eV for Zn and −2.38 eV for Ba, in equilibrium with solid BaZnO₂ from the Materials Project. Under the conditions that favour it least, it costs 0.51 eV more. Where the energy is below zero, the defect would form until it had moved the Fermi level.", "At a charge of −2 the defect can capture a hole from the valence-band top, which frees 3.33 eV. Its luminescence isn't settled, since its levels aren't, so these numbers are only for information. The atoms then move, by 6.4 amu^½ Å in mass-weighted distance, and give 1.51 eV to phonons, so the emission peaks at 1.82 eV. Of that relaxation, 0.32 eV is the correction for the cell's size, mostly for the ions' polarisation beyond it. The motion and its forces are only those within the cell. By the forces that set off that motion, the phonons' mean energy is 28 meV, and so the Huang–Rhys factor is 55. That makes the band 0.48 eV wide at half its height in the cold, and 0.69 eV at 300 K. The two states' parabolas cross 0.55 eV up, which is the classical barrier to capture without light. Any error in HSE06's gap passes into these energies. This capture is at the level (−1/−2), 3.33 eV above the valence-band top and 1.08 eV below the conduction-band bottom. That isn't among the levels above, since the state at a charge of −1 misses being stable by 0.06 eV where it comes nearest. In that state, with one unpaired electron and 43% of the atoms' spin on one Zn, it has 3 O at 2.10 to 2.16 Å, where Ba had 6 O at 2.65 to 2.91 Å (of which 3 O are now 3.55 to 3.80 Å away), and lies 0.8 Å off the site.", "These further numbers aren't settled. At a charge of +1 the search for a trapped hole found one that is bound by 0.50 eV, but only 20% of it lies on its leading atom. The distortion that traps the hole costs 0.54 eV, so that its light would peak at 3.37 eV."]}, "run_times": {"this_property": ["Our DFT code, r²SCAN single point (24 atoms, 24 k-points): 13 s on 4 vCPUs (AMD EPYC).", "Our DFT code, HSE06 single point with band energies (24 atoms, 20 k-points, bands at 1 k-point): 2.6 min on 16 vCPUs (AMD EPYC).", "Our DFT code, r²SCAN single point with band energies (24 atoms, 50 k-points, bands at 4 k-points): 10 s on 16 vCPUs (AMD EPYC).", "Our DFT code, r²SCAN DFPT Γ-point phonons, permittivity and Born charges with their ground state (24 atoms, 24 k-points, further k-points of its own for the field's response): 72 s on 16 vCPUs (AMD EPYC).", "pydefect, finite-size charge corrections, 29 runs: 1 to 5 s each on 4 vCPUs (AMD EPYC), summing to 71 s.", "Its runs, timed or not, include those on the perfect crystal, and any on an element, but not those behind its hull of competing phases."]}}